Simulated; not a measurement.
{"formula": "Sc3TiCo2", "space_group": "Cmcm", "property": "magnetic ordering temperature, exchange couplings and magnons", "method": {"name": "r²SCAN linear response, with a classical Monte Carlo", "program": "The DFT code and UppASD 6.0.2"}, "notes": ["The spins are turned slightly, with all the electrons free to relax, and the energy is mapped on E = −Σ J e·e over pairs of unit vectors, so a positive J favours parallel spins.", "The model leaves out anisotropy, which can hold a collinear order against a small gain.", "The Curie–Weiss temperature is much rougher than an ordering temperature, and can have the wrong sign where couplings compete.", "A coupling's neighbours are the number of such pairs that an atom of its first site has, on average.", "An element's sites are numbered as they come in the structure.", "The remaining notes are on the crystal's structure and ground state.", "r²SCAN puts the magnetic metals Cr, Fe and Co too low in energy beside many of their compounds, so one that has been made can seem unstable, most of all where that element is among its competing phases.", "r²SCAN can give a metal moments that are too large, or that the real one lacks, and can choose the wrong order."], "caution": "Some of these results are doubtful; see the notes after them.", "structure": {"cell": {"a": 8.635, "b": 8.838, "c": 5.549}, "sites": [["Sc", "4c", 0, 0.0809, 0.25], ["Sc", "8g", 0.1799, 0.7529, 0.25], ["Ti", "4c", 0, 0.4391, 0.25], ["Co", "8e", 0.2648, 0, 0]], "relaxed_in": "r²SCAN", "starting_structure": "a calculated one from the Alexandria database"}, "values": {"curie_temperature_K": null, "mean_field_temperature_K": null, "curie_weiss_temperature_K": 72, "model_keeps_the_order": false, "magnon_bandwidth_meV": null, "mean_spins_by_hirshfeld_partitioning_μB": {"Co": 0.39}, "chief_couplings": [{"pair": "Co–Co", "distance_Å": 2.77, "neighbours": 2, "J_meV": -4.25}, {"pair": "Co–Co", "distance_Å": 4.06, "neighbours": 1, "J_meV": 2.69}, {"pair": "Co–Co", "distance_Å": 4.43, "neighbours": 2, "J_meV": 2.92}, {"pair": "Co–Co", "distance_Å": 4.92, "neighbours": 2, "J_meV": 2.14}, {"pair": "Co–Co", "distance_Å": 5.22, "neighbours": 4, "J_meV": 1.51}, {"pair": "Co–Co", "distance_Å": 6.18, "neighbours": 4, "J_meV": 1.04}]}, "ground_state": {"method": "r²SCAN", "program": "dft", "energy_above_hull_meV_per_atom": 117, "magnetic_order": "ferrimagnetic"}, "notes_on_the_results": {"notes": ["In this calculation it is a metal. The moments on Sc1 (0.68 μB), Sc2 (0.45 μB) and Ti (1.11 μB) count as induced, and not as spins. Induced moments are by Hirshfeld's partitioning. The spins of Co are given the atoms' own moments, by Hirshfeld's partitioning, since the DFT code's figure for the moment that turns with each is much smaller, or of the other sign. The magnons depend on that choice, and are rough.", "All of one atom's couplings add up to: Co +18.5 meV. The model fades them out between 12 and 24 Å, and each sum is of the faded ones, though the chief couplings are given whole.", "Cooled in UppASD, the model ends in a spiral with a period of about 33 Å, 0.82 meV per spin below this order. That gain is 8.1% of the cooled state's energy. In that state the Co–Co pairs at 2.77 Å that are parallel in this order have a mean cosine of +0.87, and the Co–Co pairs at 8.32 Å that are parallel in this order have a mean cosine of 0.00.", "In a classical Monte Carlo (UppASD) the cooled state orders at 60 K, against 78 K in mean field. Since that state isn't the collinear order that was calculated, neither of its temperatures is given as a value. Couplings from small turns may not hold so far from the calculated order, so they suggest only that turning some spins would lower it. Moments this small change their size as they turn, which the model leaves out, so the temperatures may be wrong by a factor of two or more.", "The response is on a k-mesh of 432 points, with a smearing of 0.1 eV.", "A metal's distant couplings converge slowly. In our test on 142 metals of up to 16 atoms, by the force theorem, a k-mesh 1.5 times as fine, with the couplings faded out by 36 Å, changed the mean-field temperature by a median 1%. It changed those stiffnesses and magnon speeds that we would give as values by a median 3%, and one in ten by over 14%, and it reversed the order's stability against small turns in 9 of the metals."]}, "run_times": {"this_property": ["r²SCAN single point (12 atoms, 105 k-points, spin-polarised, light settings): 18 s on 4 vCPUs (AMD EPYC).", "r²SCAN single point with exchange couplings (12 atoms, 432 k-points, spin-polarised): 20 min on 16 vCPUs (Intel Xeon).", "UppASD, classical Heisenberg Monte Carlo temperature scan with the model's ground state (4 spins and 2,208 couplings per cell, supercells of some thousands of spins): 18 min on 2 vCPUs (AMD EPYC).", "Together these used 5.9 vCPU-hours."]}}